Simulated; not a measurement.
{"formula": "LiBa2LaTe4", "space_group": "P2/m", "property": "refractive index and optical absorption", "method": {"name": "r²SCAN+rVV10 by independent particles, moved to HSE06's gap, without excitons, local fields, phonons or spin–orbit coupling", "program": "dft", "known_error": "In our tests on 54 crystals with direct gaps over 1.2 eV, it missed the refractive index measured below the gap by 3% on average, while Abbe numbers were about a quarter too high, and absorption near the edge was often only half the measured."}, "notes": ["If p, d or f levels of Te form a band edge, spin–orbit coupling mixes them, which can brighten a weak or forbidden transition, though not one that parity forbids, and can shrink the spread between polarisations. r²SCAN+rVV10 misplaces the f levels of La, so the transitions from or to them are unreliable.", "The onsets share the error of HSE06's gap. In our tests on 150 semiconductors to which it gave 1 to 4 eV, HSE06 missed the measured gap by 0.3 eV on average, and was up to about 1 eV too narrow in ionic ones.", "The remaining notes are on the crystal's structure and ground state.", "The gap in r²SCAN+rVV10 is typically 20 to 30% too narrow, by our tests.", "With spin–orbit coupling a gap in r²SCAN+rVV10 is usually too narrow, so it needn't be nearer the real one than the gap without."], "caution": "Some of these results are doubtful; see the notes after them.", "structure": {"cell": {"a": 8.131, "b": 4.762, "c": 8.204, "beta": 109.09}, "sites": [["Li", "1a", 0, 0, 0], ["Ba", "1f", 0, 0.5, 0.5], ["Ba", "1g", 0.5, 0, 0.5], ["La", "1e", 0.5, 0.5, 0], ["Te", "2m", 0.2553, 0, 0.7754], ["Te", "2n", 0.2432, 0.5, 0.2247]], "relaxed_in": "r²SCAN+rVV10", "starting_structure": "a calculated one from the Alexandria database"}, "values": {"refractive_index_at_long_wavelengths": 2.52, "electronic_permittivity": 6.37, "refractive_index_at_589_nm": 2.88, "refractive_index_at_589_nm_by_polarisation": {"at 44° from a": 2.84, "along b": 2.86, "at 25° from c": 2.95}, "birefringence_at_long_wavelengths": 0.076, "birefringence_at_589_nm": 0.113, "abbe_number": null, "onset_of_direct_absorption_at_1_per_μm_eV": 2.31, "onset_above_band_gap_eV": 0.76, "onset_of_direct_absorption_at_10_per_μm_eV": 2.55, "direct_absorption_at_589_nm_per_μm": 0.15, "efficiency_of_an_ideal_solar_cell_0.5_μm_thick_by_direct_absorption_percent": 11.8}, "ground_state": {"method": "r²SCAN+rVV10", "program": "dft", "energy_above_hull_meV_per_atom": 73, "magnetic_order": "none"}, "notes_on_the_results": {"notes": ["Every transition is moved up by 0.31 eV, which makes the least direct gap 1.55 eV, as in HSE06. That is also its band gap.", "The transition across r²SCAN+rVV10's least direct gap, at Γ, is forbidden or nearly so: its Kane energy 2|p|²/m is under 0.01 eV. The first transition at that point whose mean Kane energy is 1 eV or more lies 0.82 eV higher.", "Direct absorption that is under 1 per μm, but can still matter in a thick piece, begins at the least direct gap of 1.55 eV.", "Some polarisation reaches 1 per μm at 2.26 eV, and at 2.40 eV all of them do, a spread of 0.13 eV. The first polarisation lies at 48° from c and the last at 30° from a, 88° apart.", "Up to 9 eV, the mean ε₂, smoothed by 0.1 eV, has a peak of 9.9 at 5.5 eV.", "Light of 589 nm lies above the direct gap, so the index there is the real part of a complex one, which we haven't tested and which can change fast with the wavelength. The mean index rises by 0.5042 from 656 to 486 nm, for an Abbe number of 3.7, which doesn't count, since the crystal absorbs at or near those wavelengths.", "Sunlight (AM1.5G) offers 27.1 mA/cm² above the band gap of 1.55 eV, of which a film 500 nm thick on a mirror, with no reflection at its front, absorbs 10.4. With only the radiative loss of a perfect absorber with that gap, a film's efficiency would be 11.8%.", "Spin–orbit coupling, which is left out, narrows the least direct gap by 0.25 eV, and may move the onsets by as much. The absorption at 589 nm could then be much stronger."]}, "run_times": {"this_property": ["HSE06 single point with band energies (8 atoms, 54 k-points, bands at 7 k-points): 22 s on 16 vCPUs (Intel Xeon).", "r²SCAN+rVV10 single point with independent-particle optics (8 atoms, 54 k-points, 122 bands, k·p interpolation between the k-points): 1.7 min on 4 vCPUs (Intel Xeon).", "r²SCAN+rVV10 single point with independent-particle optics (8 atoms, 54 k-points, 1 k-point for the optics, 37 empty bands): 44 s on 4 vCPUs (Intel Xeon).", "Together these used 16 vCPU-minutes."]}}